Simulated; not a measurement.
{"formula": "WSe2", "space_group": "P6_3/mmc", "property": "a dopant's or impurity's charge states, levels and formation energy", "of": {"defect": "C on Se's site"}, "series": ["Guests on Se's site in WSe2 (P6_3/mmc)", "C on Se's site in different crystals"], "results": {"r²SCAN+rVV10": {"method": {"name": "r²SCAN+rVV10 supercell at one k-point, searched from several starting structures in PBEsol, corrected for its size, and set against HSE06's band edges, with the energies of the states that are stable or nearly so from a larger supercell of 114 atoms at four k-points", "program": "VASP 6.6.1 for the supercells and the alignment of the band edges, and our DFT code for the host's permittivities, gap in HSE06 and competing phases, with our own scripts for the search, the relaxations and the size correction", "known_error": "As it's run here, against 16 measured levels of s and p elements on a site (12 in Si or Ge), this method was 0.09 eV off on average, or 7% of the gap (34% at worst), where guessing mid-gap is 31% off. That passed our mark. It gave no value for 2 more. The tests of the method as it's run here weren't blind: the calculation, and our rules for which values count, were refined after results on those cases had been seen, though nothing was fitted to them. Formation energies were checked only for 8 interstitial 3d metals in Si, and were 0.43 eV (16%) from measured ones on average, and mostly too low.", "formation_energies": "They are VASP's, all lowered by 0.01 eV, which is our DFT code's difference from it on single points at a charge of 0, each with its own elements. That is because VASP's PAW files here are lighter."}, "values": {"host_band_gap_in_HSE06_eV": 1.5, "stable_charges": [0, -1], "further_charges_may_be_stable": true, "transition_levels": [{"charges": "0/-1", "above_valence_band_eV": 0.78, "below_conduction_band_eV": 0.73}], "formation_energy_with_fermi_level_at_valence_band_top_eV": {"0": 2.44, "-1": 3.22}, "formation_energy_with_fermi_level_in_mid_gap_eV": 2.44, "growth_for_these_energies": {"favours_the_defect": "most", "chemical_potentials_from_elements_at_0_K_eV": {"C": 0.0, "Se": -0.72}, "in_equilibrium_with": ["elemental C", "solid WC from the Materials Project"]}, "unpaired_electrons": {"0": 0, "-1": 1}, "capture_of_a_carrier": {"check_of_the_relaxation_energy": {"method": "r²SCAN+rVV10 in VASP, on its own structures, corrected for each cell's size", "in_the_first_supercell_at_one_k_point_eV": 0.05, "in_114_atoms_with_four_k_points_eV": 0.07}, "charge_before": -1, "captures": "hole", "zero_phonon_line_eV": 0.77, "relaxation_energy_eV": 0.05, "mean_phonon_energy_meV": null, "huang_rhys_factor": null, "classical_barrier_to_nonradiative_capture_eV": null, "emission_peak_if_radiative_eV": 0.73, "emission_width_at_300_K_eV": 0.12}}, "bader_charges": {"method": "Bader's partition of r²SCAN+rVV10's density in our DFT code, on VASP's structures and spins, in units of e. They are usually much smaller than formal charges.", "by_the_cell's_charge": {"0": {"guest": -1.11, "atom_that_it_replaces": -0.59, "nearest_neighbours": [{"element": "W", "count": 3, "mean_charge": 1.33, "in_the_perfect_crystal": 1.18}]}, "−1": {"guest": -1.16, "atom_that_it_replaces": -0.59, "nearest_neighbours": [{"element": "W", "count": 3, "mean_charge": 1.32, "in_the_perfect_crystal": 1.18}]}}}, "second_code": {"method": "Our DFT code repeated the stable states in r²SCAN+rVV10 as single points on VASP's structures and spins, with its own PAW files and its own energies of the elements. It then searched each for a lower electronic state, with the spin free and the atoms held. The structures, the band edges, any change in a larger supercell and any hydrogen-like estimate are taken from the first calculation, so those aren't checked.", "levels_above_valence_band": {"(0/−1)": {"VASP_eV": 0.78, "dft_eV": 0.77, "difference_as_percent_of_the_gap": -0.1}}, "formation_energy_from_the_elements_in_mid_gap": {"VASP_eV": 3.17, "dft_eV": 3.16, "difference_as_percent": -0.3}, "search_by_charge": {"0": "It found no state more than 0.05 eV lower.", "−1": "It found no state more than 0.05 eV lower."}}, "g0w0": {"method": "Our DFT code ran G₀W₀ from r²SCAN, without spin–orbit coupling, on the host's own cell, with a k-mesh of 5×5×2, and on the defect's closed shells, with the supercell's 54 sites and one k-point. A closed shell's quasiparticle gives the level with the atoms held, and our own code corrects that for the cell's size, taking its charge as a point. It also adds the change that treating the layers as dielectric slabs makes to r²SCAN+rVV10's level in that cell. VASP's energy of the relaxation that follows is added where an electron leaves, and subtracted where one arrives. A level that takes several electrons at once is the mean of its steps. These levels weren't converged in the cell's size or checked against measurements, and a d or f level can depend strongly on the functional from which G₀W₀ starts.", "host's_gap_eV": 1.48, "levels": {"(0/−1)": {"r²SCAN+rVV10's_level_as_percent_of_HSE06's_gap": 52, "G₀W₀'s_level_above_its_valence_band_eV": 0.8, "as_percent_of_its_gap": 54, "steps": [{"from_charge": 0, "to_charge": -1, "G₀W₀'s_level_with_the_atoms_held_eV": 0.92, "r²SCAN+rVV10's_relaxation_energy_eV": 0.08, "change_in_a_larger_supercell_eV": -0.04}]}}}}, "HSE06": {"method": {"name": "HSE06 supercell at one k-point, with the atoms relaxed from where r²SCAN+rVV10 left them after a search in PBEsol, and corrected for its size, with r²SCAN+rVV10's changes of energy in a larger supercell of 114 atoms at four k-points", "program": "Our DFT code, after the semilocal runs in VASP 6.6.1, with our own scripts for the search, the relaxations and the size correction", "known_error": "As it's run here, against 18 measured levels of s and p elements on a site (13 in Si or Ge), this method was 0.08 eV off on average, or 9% of the gap (36% at worst), and mostly too high, where guessing mid-gap is 32% off. That passed our mark. The tests of the method as it's run here weren't blind: the calculation, and our rules for which values count, were refined after results on those cases had been seen, though nothing was fitted to them."}, "values": {"host_band_gap_eV": 1.51, "stable_charges": null, "transition_levels": [{"charges": "0/-1", "above_valence_band_eV": 0.75, "below_conduction_band_eV": 0.77}, {"charges": "-1/-2", "above_valence_band_eV": null, "below_conduction_band_eV": null}]}}, "DD-RSH-CAM": {"method": {"name": "DD-RSH-CAM supercell at one k-point, with the atoms relaxed from where r²SCAN+rVV10 left them after a search in PBEsol, and corrected for its size, with r²SCAN+rVV10's changes of energy in a larger supercell of 114 atoms at four k-points", "program": "Our DFT code, after the semilocal runs in VASP 6.6.1, with our own scripts for the search, the relaxations and the size correction", "known_error": "As it's run here, against 16 measured levels of s and p elements on a site (13 in Si or Ge), this method was 0.10 eV off on average, or 10% of the gap (42% at worst), and mostly too high, where guessing mid-gap is 31% off. That passed our mark. It gave no value for 2 more. The tests of the method as it's run here weren't blind: the calculation, and our rules for which values count, were refined after results on those cases had been seen, though nothing was fitted to them."}, "values": {"host_band_gap_eV": 1.51, "stable_charges": null, "transition_levels": [{"charges": "0/-1", "above_valence_band_eV": 0.79, "below_conduction_band_eV": 0.72}, {"charges": "-1/-2", "above_valence_band_eV": null, "below_conduction_band_eV": null}], "capture_of_a_carrier": {"check_of_the_relaxation_energy": {"method": "r²SCAN+rVV10 in VASP, on its own structures, corrected for each cell's size", "in_the_first_supercell_at_one_k_point_eV": 0.05, "in_114_atoms_with_four_k_points_eV": 0.07}, "charge_before": -1, "captures": "hole", "zero_phonon_line_eV": 0.79, "relaxation_energy_eV": 0.07, "mean_phonon_energy_meV": null, "huang_rhys_factor": null, "classical_barrier_to_nonradiative_capture_eV": null, "emission_peak_if_radiative_eV": 0.72, "emission_width_at_300_K_eV": 0.15}}}}, "formation_energy_from_the_elements_in_mid_gap": {"about": "The guest comes from its element at 0 K, and any atom that it replaces returns to its own, so no compound limits their chemical potentials. The Fermi level is in the middle of HSE06's gap, and each method has its own lowest charge there. The elements have r²SCAN's structures and magnetic orders in each method, but for weak moments and moves worth under 0.05 eV, and any change that r²SCAN found in a larger supercell is added in each. Unless it's noted otherwise, the r²SCAN and rev-vdW-DF2 values are VASP's, shifted by our DFT code's difference from it on single points in r²SCAN. The HSE06 value comes from the same code and supercells as its levels, with no dispersion forces. The rev-vdW-DF2 value comes from single points in VASP on r²SCAN's structures and spins, at each charge within 0.5 eV of the lowest in r²SCAN. HSE06's and rev-vdW-DF2's formation energies haven't been checked against measurements.", "r²SCAN+rVV10": {"program": "VASP, shifted towards our DFT code", "charge": 0, "energy_eV": 3.16}, "HSE06": {"no_value": "It isn't settled in this method."}, "rev-vdW-DF2": {"program": "VASP, shifted towards our DFT code", "charge": 0, "energy_eV": 3.04}, "agreement": {"on_the_sign": "they agree", "spread_eV": 0.12, "spread_as_percent_of_the_mean_size": 4}}, "explaining_quantities": {"about": "These are for the first supercell, and the charges that came out stable, except those whose energy is only an estimate. Each functional relaxes from the last one's structure, and stops once it's predicted to gain under 8 meV more (16 in r²SCAN, after its first step), so distances may be a few hundredths of an Å off its own minimum, or still the last one's. One k-point can split bonds that should be equal, by as much as 6% for a soft centre in a narrow gap, and so a splitting of that size doesn't show a real distortion. A guest's move off its site may be false too. Orbitals are Kohn–Sham ones at the supercell's one k-point, which misses the band edges, and count from that functional's own valence-band top with no correction for the cell's charge, so they aren't transition levels. The nearest atoms needn't all be bonded.", "host_band_edges_on_r²SCAN+rVV10's_structure_with_the_mean_potentials_aligned": {"r²SCAN+rVV10": {"valence_band_top_eV": 0.0, "conduction_band_bottom_eV": 1.12}, "HSE06": {"valence_band_top_eV": -0.2, "conduction_band_bottom_eV": 1.3}}, "host_static_permittivity_in_r²SCAN_principal_values": [6.3, 14.6, 14.6], "r²SCAN+rVV10": {"moments_and_shares": "within VASP's atomic spheres", "nearest_atoms_of_the_replaced_atom_Å": {"W": [2.52, 2.53, 2.53]}, "by_charge": {"0": {"no_atom_moved_in_this_functional": true, "nearest_atoms_Å": {"W": [2.01, 2.03, 2.04]}, "guest_off_its_site_Å": 0.8, "largest_move_of_a_host_atom_Å": 0.15, "the_cell's_moment_μB": 0, "highest_filled_orbital": {"eV": -0.33, "percent_on_the_guest": 2}, "lowest_empty_orbital": {"eV": 0.65, "percent_on_the_guest": 15}}, "-1": {"no_atom_moved_in_this_functional": true, "nearest_atoms_Å": {"W": [2.03, 2.03, 2.05]}, "guest_off_its_site_Å": 0.7, "largest_move_of_a_host_atom_Å": 0.16, "the_cell's_moment_μB": 1, "moment_on_the_guest_μB": 0.23, "highest_filled_orbital": {"eV": 0.62, "percent_on_the_guest": 13}, "lowest_empty_orbital": {"eV": 1.16, "percent_on_the_guest": 12}}}}, "HSE06": {"moments_and_shares": "Hirshfeld's and Voronoi's, in our DFT code", "nearest_atoms_of_the_replaced_atom_Å": {"W": [2.52, 2.52, 2.52]}, "by_charge": {"0": {"is_settled": false, "no_atom_moved_in_this_functional": true, "nearest_atoms_Å": {"W": [2.01, 2.03, 2.03]}, "guest_off_its_site_Å": 0.8, "largest_move_of_a_host_atom_Å": 0.15, "the_cell's_moment_μB": 0, "highest_filled_orbital": {"eV": -0.38, "percent_on_the_guest": 3}, "lowest_empty_orbital": {"eV": 1.0, "percent_on_the_guest": 21}}, "-1": {"is_settled": false, "no_atom_moved_in_this_functional": true, "nearest_atoms_Å": {"W": [2.02, 2.03, 2.05]}, "guest_off_its_site_Å": 0.7, "largest_move_of_a_host_atom_Å": 0.16, "the_cell's_moment_μB": 1, "moment_on_the_guest_μB": 0.34, "highest_filled_orbital": {"eV": 0.63, "percent_on_the_guest": 18}, "lowest_empty_orbital": {"eV": 1.55, "percent_on_the_guest": 18}}, "-2": {"is_settled": false, "nearest_atoms_Å": {"W": [2.02, 2.02, 2.02]}, "guest_off_its_site_Å": 0.64, "largest_move_of_a_host_atom_Å": 0.19, "the_cell's_moment_μB": 0, "highest_filled_orbital": {"eV": 1.14, "percent_on_the_guest": 18}, "lowest_empty_orbital": {"eV": 1.92, "percent_on_the_guest": 0}}}}, "DD-RSH-CAM": {"moments_and_shares": "Hirshfeld's and Voronoi's, in our DFT code", "nearest_atoms_of_the_replaced_atom_Å": {"W": [2.52, 2.52, 2.52]}, "by_charge": {"0": {"is_settled": false, "nearest_atoms_Å": {"W": [2.01, 2.03, 2.03]}, "guest_off_its_site_Å": 0.81, "largest_move_of_a_host_atom_Å": 0.15, "the_cell's_moment_μB": 0, "highest_filled_orbital": {"eV": -0.36, "percent_on_the_guest": 3}, "lowest_empty_orbital": {"eV": 1.05, "percent_on_the_guest": 21}}, "-1": {"is_settled": false, "nearest_atoms_Å": {"W": [2.02, 2.03, 2.05]}, "guest_off_its_site_Å": 0.7, "largest_move_of_a_host_atom_Å": 0.17, "the_cell's_moment_μB": 1, "moment_on_the_guest_μB": 0.33, "highest_filled_orbital": {"eV": 0.62, "percent_on_the_guest": 18}, "lowest_empty_orbital": {"eV": 1.57, "percent_on_the_guest": 18}}, "-2": {"is_settled": false, "nearest_atoms_Å": {"W": [2.02, 2.02, 2.02]}, "guest_off_its_site_Å": 0.65, "largest_move_of_a_host_atom_Å": 0.2, "the_cell's_moment_μB": 0, "highest_filled_orbital": {"eV": 1.11, "percent_on_the_guest": 17}, "lowest_empty_orbital": {"eV": 1.92, "percent_on_the_guest": 0}}}}}, "structure": {"host": {"relaxed_in": "r²SCAN+rVV10", "relaxed_by": "our DFT code", "cell": {"a": 3.3, "c": 13.151}, "sites": [["W", "2c", "1/3", "2/3", 0.25], ["Se", "4f", "1/3", "2/3", 0.6234]], "starting_structure": "a measured one from the Crystallography Open Database"}, "defect_in_r²SCAN+rVV10": {"supercell_vectors_Å": [[9.9, 0.0, 0.0], [4.95, 8.574, 0.0], [0.0, 0.0, 13.151]], "the_16_nearest_atoms_from_the_guest_by_charge_Å": {"0": [["W", -1.58, -0.91, 0.86], ["W", 1.6, -0.91, 0.87], ["W", 0.01, 1.84, 0.87], ["Se", 0.0, 0.0, 2.66], ["Se", 3.26, 0.0, -0.81], ["Se", 1.63, 2.82, -0.81], ["Se", -1.62, -2.82, -0.81], ["Se", 1.63, -2.82, -0.81], ["Se", -3.26, 0.01, -0.81], ["Se", -1.63, 2.82, -0.81], ["W", 0.01, -3.82, 0.83], ["W", -3.3, 1.92, 0.83], ["W", 3.31, 1.92, 0.83], ["Se", -1.64, -2.87, 2.49], ["Se", -3.3, 0.01, 2.49], ["Se", 1.66, 2.86, 2.49]], "-1": [["W", 1.56, -0.88, 0.96], ["W", -1.56, -0.89, 0.96], ["W", 0.0, 1.81, 0.97], ["Se", -0.01, 0.01, 2.78], ["Se", 1.63, -2.81, -0.71], ["Se", -1.63, -2.81, -0.71], ["Se", 3.25, 0.0, -0.71], ["Se", -1.62, 2.82, -0.71], ["Se", 1.62, 2.83, -0.71], ["Se", -3.26, 0.01, -0.72], ["W", 0.01, -3.81, 0.93], ["W", -3.3, 1.93, 0.93], ["W", 3.31, 1.92, 0.93], ["Se", 1.65, -2.84, 2.58], ["Se", -1.65, -2.85, 2.59], ["Se", 3.3, 0.01, 2.58]]}}}, "notes": {"on all the methods": ["Charges from 0 to −2 were calculated, in a supercell of 54 atoms whose images lie 9.9 Å apart. There, at one mean-value k-point, away from Γ, VASP relaxed 21 defect structures with PBEsol, and then, with r²SCAN+rVV10, the best at each charge that the defect held. A relaxation stops, often at its first step in the second functional, once it is predicted to gain under 4 meV more in the first or 8 meV in the second (16 after its first step), and that gain is counted. One that runs out of steps may have up to 50 meV left. The size correction (after Kumagai and Oba) uses a static permittivity of 6.4 to 14.6 by axis. That correction takes the crystal as uniform, and served for the search's comparisons of sites, structures and spins in PBEsol and r²SCAN+rVV10, and for relaxation energies. For the formation energies and levels it was then replaced, in each functional and supercell, by a like correction for a Gaussian charge in a stack of dielectric slabs, one for each layer, with 0.7 Å of vacuum between them and the same overall permittivities. That includes a dipole across the nearest gap between layers, whose size was matched to the far atoms' potentials. None of the tests against measurements used the slabs. Of the structures in PBEsol, 12 began from random distortions, at charges of 0, −1 and −2. Where PBEsol left other forms near the best there, the lowest few were relaxed in r²SCAN+rVV10 too. That stage found no clearly lower state that is counted.", "Only the nearest neighbours are listed, so longer bonds may be left out.", "Every value leaves out spin–orbit coupling, which in r²SCAN+rVV10 narrows the host's gap by 0.08 eV (7%).", "The host was relaxed with its symmetry kept. On a coarser k-mesh that both codes took, VASP's gap with the supercell's PAW files differs from our DFT code's in HSE06 by +0.019 eV (+1.3%), and in DD-RSH-CAM by +0.040 eV (+2.7%).", "DD-RSH-CAM's share of exact exchange comes from the electronic permittivity in r²SCAN, and wasn't made self-consistent. Fitted to the screening in the random-phase approximation on r²SCAN's bands, its inverse range is 1.36 Å⁻¹.", "The search can still miss a lower structure. In 91 settled defects of a random sample, twelve further random starting structures at each charge that they held lowered the least energy at some Fermi level by over 0.1 eV in 11, in r²SCAN's first supercell. The median of those falls was 0.4 eV (17% of the gap), and the largest 1.9 eV. Counting unstable charges too, 27 of 424 states fell by over 0.1 eV. This record's values include no such further random structures.", "To scale any error here, 0.1 eV is 6.7% of this crystal's gap in HSE06. The tests and other runs of ours that the methods' notes cite mostly used earlier builds of the programs."], "on r²SCAN+rVV10": ["Aligned by the mean electrostatic potential, HSE06's valence-band top lies 0.20 eV below r²SCAN+rVV10's, and its conduction-band bottom 0.18 eV above r²SCAN+rVV10's, whose gap is 1.12 eV with the supercell's settings. Unless it is said below, a deep level stays put while those edges move, so its depth changes by that edge's shift.", "With r²SCAN+rVV10, VASP also relaxed the states that are stable or nearly so in a larger supercell, of 114 atoms whose images lie 14.4 Å apart, and corrected them likewise. That changed their energies by +0.04 eV at 0, 0.00 eV at −1 and −0.03 eV at −2. In that cell they and the perfect crystal were last relaxed with four k-points in place of one, which by itself changed their energies by up to 0.01 eV, except that a state with a trapped or a widely spread carrier kept one, and takes that change from a state without it. The results include those changes, while the structures and the relaxation that follows a capture are the first cell's. Any other charge takes the change of the nearest one that was repeated. Counting from the valence-band top, the first cell alone gave (0/−1) at 0.81 eV.", "Where one more hole or electron leaves the structure and the other spins much as they were, the number of such carriers that are taken to move with their band edge grows by at most one, and beyond the stable charges it doesn't fall. ", "At a charge of −1, with one unpaired electron and 56% of the atoms' spin on one C and two W, it has 3 W at 2.04 Å, where Se had 3 W at 2.53 Å, and lies 0.7 Å off the site. At a charge of 0, it has 3 W at 2.01 to 2.04 Å, where Se had 3 W at 2.53 Å, and lies 0.8 Å off the site.", "At a charge of −1 the defect can capture a hole from the valence-band top, which frees 0.77 eV. The atoms then move, by 1.1 amu^½ Å in mass-weighted distance, and give 0.05 eV to phonons, so the emission peaks at 0.73 eV. They relax too little within the cell for the phonons' energy to be told from noise, but by a classical estimate the band is 0.12 eV wide at half its height at 300 K. As it came, that energy is 54 meV, for a Huang–Rhys factor of 0.9, which is only for information. The two states' parabolas cross 2.8 eV up, which is the classical barrier to capture without light. Any error in HSE06's gap passes into these energies. With so little relaxation the barrier can't be told from noise either. In our tests of an earlier version of this method in GaN, emission peaks were 0.15 to 0.9 eV too low, or 4 to 26% of its gap.", "Each layer's mean position in its plane was held, since in a supercell one defect can make whole layers slide, as it couldn't in a large crystal. No run was made at a positive charge, since the search stops where PBEsol shows no level of the defect's own for more holes, so such a state isn't ruled out.", "These further numbers aren't settled. A state at a charge of −2 isn't counted, since a carrier is too loosely held for this method to be trusted on its energy. If it is counted, then by r²SCAN+rVV10's own states, at 0, −1 and −2, (−1/−2) lies 0.00 eV below the conduction-band bottom. A carrier in a wide orbital is counted from its band edge there, and moves with it from r²SCAN to HSE06. The energy of so spread an electron depends on the cell. At its one k-point, the perfect crystal's lowest empty level lies 0.36 eV above the conduction-band bottom.", "The chemical potentials rest on energies at 0 K in r²SCAN+rVV10, by our DFT code, of the elements, the host and any competing phases, each relaxed within its symmetry and searched for lower magnetic states in small cells. Those phases were picked from lists of known and predicted crystals by earlier calculations and learned potentials' estimates, so one may have been missed. Unmeasured cells that seem to be only the host with a little of the guest weren't counted."], "on HSE06": ["Our DFT code then relaxed the perfect cell and three of the defect's structures in HSE06, on the same lattice but without dispersion forces. The perfect cell's atoms moved by up to 0.01 Å, which gained 0.03 eV, and the defect's structures were given the same moves beforehand. The valence-band top and the gap of 1.51 eV are HSE06's by our DFT code for the crystal's own cell, whose atoms were relaxed likewise, but on a k-mesh and with its symmetry kept. That widened the gap by 0.01 eV.", "A carrier is widely spread in the hybrid. Such an electron's level is less sure. The levels beside a charge of −2 aren't settled.", "At each structure's end our DFT code searched for a lower electronic state, with the net spin free. The atoms were held in that search, so it can miss a state that is lower only once they have moved. For the states that count it found none more than 0.03 eV lower.", "With r²SCAN+rVV10, VASP also relaxed the states that are stable or nearly so in a larger supercell, of 114 atoms whose images lie 14.4 Å apart, and corrected them likewise. That changed their energies by +0.04 eV at 0, 0.00 eV at −1 and −0.03 eV at −2. In that cell they and the perfect crystal were last relaxed with four k-points in place of one, which by itself changed their energies by up to 0.01 eV, except that a state with a trapped or a widely spread carrier kept one, and takes that change from a state without it. HSE06 wasn't run in that cell, and its energies at those charges are given the same changes. Any other charge takes the change of the nearest one that was repeated.", "As the Fermi level rises through the gap, the defect's charge seems to go from 0 to −1, then −2. (0/−1) lies 0.75 eV above the valence-band top and 0.77 eV below the conduction-band bottom. (−1/−2) isn't settled, and came out 1.29 eV above the valence-band top and 0.22 eV below the conduction-band bottom. No positive state was found to be stable in the gap.", "Counting from the valence-band top, the study from r²SCAN+rVV10's energies, in HSE06's gap of 1.50 eV on r²SCAN's structure, has (0/−1) at 0.77 eV.", "At a charge of −2, it has 3 W at 2.02 Å, where Se had 3 W at 2.52 Å, and lies 0.6 Å off the site. At a charge of −1, with one unpaired electron and 58% of the atoms' spin on one C and two W, it has 3 W at 2.03 Å, where Se had 3 W at 2.52 Å, and lies 0.7 Å off the site. At a charge of 0, it has 3 W at 2.02 Å, where Se had 3 W at 2.52 Å, and lies 0.8 Å off the site.", "The defect's own relaxation in HSE06 gained 0.00 eV at 0, 0.00 eV at −1 and 0.01 eV at −2. At a charge of −2 a carrier has a wide orbital, which in so small a cell gains up to 0.12 eV too much by exchange with itself, so it may be bound that much less.", "At a charge of 0 the defect can capture an electron from the conduction-band bottom, which frees 0.77 eV. The atoms then move, by 1.1 amu^½ Å in mass-weighted distance, and give 0.08 eV to phonons, so the emission peaks at 0.68 eV. By the forces that set off that motion, the phonons' mean energy is 45 meV, and so the Huang–Rhys factor is 1.9. That makes the band 0.14 eV wide at half its height in the cold, and 0.17 eV at 300 K. The two states' parabolas cross 1.4 eV up, which is the classical barrier to capture without light. Any error in HSE06's gap passes into these energies. Stiff modes rule the phonons' mean energy, so the Huang–Rhys factor is a lower bound. This hybrid's light, as it's calculated here, wasn't checked against measurement.", "Each layer's mean position in its plane was held, since in a supercell one defect can make whole layers slide, as it couldn't in a large crystal. No run was made at a positive charge, since the search stops where PBEsol shows no level of the defect's own for more holes, so such a state isn't ruled out. That near the conduction-band bottom, and at so high a charge, (−1/−2) may not lie in the gap at all, given the error of the correction for the cell's size."], "on DD-RSH-CAM": ["Our DFT code then relaxed the perfect cell and three of the defect's structures in DD-RSH-CAM, on the same lattice but without dispersion forces. The perfect cell's atoms moved by up to 0.01 Å, which gained 0.02 eV, and the defect's structures were given the same moves beforehand. The valence-band top and the gap of 1.51 eV are DD-RSH-CAM's by our DFT code for the crystal's own cell, whose atoms were relaxed likewise, but on a k-mesh and with its symmetry kept. That widened the gap by 0.01 eV. DD-RSH-CAM's share of exact exchange falls from 100% at short range to 8% at long range, which is the inverse of the crystal's electronic permittivity, and is half way between at 0.4 Å. Where a band edge is made of d levels whose shell isn't full, DD-RSH-CAM's gap can be far too wide: by 1 to 3 eV in the monoxides from MnO to NiO (Liu et al., 2020, J. Phys.: Condens. Matter 32, 015502). In our tests it is 0.7 eV too wide in TiO₂, whose shell is empty, and in LiCoO₂, whose cobalt has no moment, it is 6.5 eV where HSE06 gives 4.2.", "A carrier is widely spread in the hybrid. Such an electron's level is less sure. The levels beside a charge of −2 aren't settled.", "At each structure's end our DFT code searched for a lower electronic state, with the net spin free. The atoms were held in that search, so it can miss a state that is lower only once they have moved. For the states that count it found none more than 0.03 eV lower.", "With r²SCAN+rVV10, VASP also relaxed the states that are stable or nearly so in a larger supercell, of 114 atoms whose images lie 14.4 Å apart, and corrected them likewise. That changed their energies by +0.04 eV at 0, 0.00 eV at −1 and −0.03 eV at −2. In that cell they and the perfect crystal were last relaxed with four k-points in place of one, which by itself changed their energies by up to 0.01 eV, except that a state with a trapped or a widely spread carrier kept one, and takes that change from a state without it. DD-RSH-CAM wasn't run in that cell, and its energies at those charges are given the same changes. Any other charge takes the change of the nearest one that was repeated.", "As the Fermi level rises through the gap, the defect's charge seems to go from 0 to −1, then −2. (0/−1) lies 0.79 eV above the valence-band top and 0.72 eV below the conduction-band bottom. (−1/−2) isn't settled, and came out 1.33 eV above the valence-band top and 0.18 eV below the conduction-band bottom. No positive state was found to be stable in the gap.", "Counting from the valence-band top, the study from r²SCAN+rVV10's energies, in HSE06's gap of 1.5 eV, has (0/−1) at 0.77 eV. That puts (0/−1) 0.73 eV below HSE06's conduction-band bottom.", "At a charge of −2, it has 3 W at 2.02 Å, where Se had 3 W at 2.52 Å, and lies 0.7 Å off the site. At a charge of −1, with one unpaired electron and 59% of the atoms' spin on one C and two W, it has 3 W at 2.03 Å, where Se had 3 W at 2.52 Å, and lies 0.7 Å off the site. At a charge of 0, it has 3 W at 2.02 Å, where Se had 3 W at 2.52 Å, and lies 0.8 Å off the site.", "The defect's own relaxation in DD-RSH-CAM gained 0.00 eV at 0, 0.01 eV at −1 and 0.01 eV at −2. At a charge of −2 a carrier has a wide orbital, which in so small a cell gains up to 0.15 eV too much by exchange with itself, so it may be bound that much less.", "At a charge of −1 the defect can capture a hole from the valence-band top, which frees 0.79 eV. The atoms then move, by 1.2 amu^½ Å in mass-weighted distance, and give 0.07 eV to phonons, so the emission peaks at 0.72 eV. They relax too little within the cell for the phonons' energy to be told from noise, but by a classical estimate the band is 0.15 eV wide at half its height at 300 K. As it came, that energy is 52 meV, for a Huang–Rhys factor of 1.4, which is only for information. The two states' parabolas cross 1.8 eV up, which is the classical barrier to capture without light. Any error in DD-RSH-CAM's gap passes into these energies. With so little relaxation the barrier can't be told from noise either. This hybrid's light, as it's calculated here, wasn't checked against measurement.", "Each layer's mean position in its plane was held, since in a supercell one defect can make whole layers slide, as it couldn't in a large crystal. No run was made at a positive charge, since the search stops where PBEsol shows no level of the defect's own for more holes, so such a state isn't ruled out. That near the conduction-band bottom, and at so high a charge, (−1/−2) may not lie in the gap at all, given the error of the correction for the cell's size."]}, "run_times": ["HSE06 single point, with a search for lower states, in our DFT code (54 atoms): 1,385 s on 8 vCPUs (Intel Xeon).", "HSE06 relaxation, with a search for lower states, in our DFT code (54 atoms): 253 s on 8 vCPUs (AMD EPYC).", "HSE06 band edges of the host in our DFT code, 2 runs (6 atoms): 6 to 14 s each on 16 vCPUs (Intel Xeon).", "HSE06 relaxation of the host's own cell in our DFT code (6 atoms): 26 s on 8 vCPUs (Intel Xeon).", "HSE06 relaxation, with a search for lower states, in our DFT code, 3 runs (54 atoms): 17 to 20 s each on one H200.", "DD-RSH-CAM single point, with a search for lower states, in our DFT code (54 atoms): 519 s on 8 vCPUs (AMD EPYC).", "DD-RSH-CAM relaxation, with a search for lower states, in our DFT code (54 atoms): 549 s on 8 vCPUs (Intel Xeon).", "DD-RSH-CAM band edges of the host in our DFT code, 2 runs (6 atoms): 10 to 19 s each on 16 vCPUs (Intel Xeon).", "DD-RSH-CAM relaxation of the host's own cell in our DFT code (6 atoms): 17 s on 8 vCPUs (Intel Xeon).", "DD-RSH-CAM relaxation, with a search for lower states, in our DFT code, 3 runs (54 atoms): 27 to 53 s each on one H200.", "HSE06 single point, with a search for lower states, in our DFT code (54 atoms): 28 s on one H100.", "DD-RSH-CAM single point, with a search for lower states, in our DFT code (54 atoms): 12 s on one H200.", "HSE06 single point of a reference in our DFT code, 2 runs (3 to 4 atoms): 16 to 19 s each on 8 vCPUs (AMD EPYC).", "r²SCAN+rVV10 single point, with a search for lower states, in our DFT code, 3 runs (54 atoms): 92 to 186 s each on 8 vCPUs (AMD EPYC, Intel Xeon).", "r²SCAN+rVV10 single point of a reference in our DFT code, 2 runs (3 to 4 atoms): 3 to 10 s each on 8 vCPUs (AMD EPYC, Intel Xeon).", "G₀W₀ of the host in our DFT code (6 atoms): 12 s on 16 vCPUs (AMD EPYC).", "G₀W₀ of a doped supercell in our DFT code (54 atoms): 61 s on 16 vCPUs (AMD EPYC)."]}